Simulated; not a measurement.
{"formula": "Eu2NiPdGa4", "space_group": "Amm2", "property": "Mössbauer parameters", "of": {"nucleus": "151Eu"}, "method": {"name": "r²SCAN", "program": "dft", "known_error": "In our tests its isomer shifts missed 26 measured ones by 1.3 mm/s on average, of a range of 14."}, "notes": ["The parameters are for atoms at rest. Velocities are for the γ ray of 21.54 keV. The coupling is eQVzz, for the ground level's tabulated quadrupole moment Q of +903 mb (Stone, IAEA, INDC(NDS)-0833, 2021). A site's number counts its element's sites in the structure's order.", "The isomer shift is against EuF₃, from the density at the nucleus by a straight line that is fitted to the measured shifts of 26 sites. It spreads the shifts of Eu(II) about half as widely again as they are measured. For Eu(III) it has held only in oxides and a fluoride. Beside Cl and Br, r²SCAN left that ion partly divalent, and its shift 4 mm/s too low. We haven't compared this nucleus's calculated couplings with measured ones.", "Spin–orbit coupling is left out, which can move the gradients at and beside Eu. In our tests it moved some heavy elements' by next to nothing, and Bi's in Bi₂Se₃ by over half.", "The gradients are those of the magnetic state, whose order, uneven filling of the orbitals or slight distortion can give a site a gradient or an asymmetry that the structure's symmetry forbids.", "In a metal, Eu that is really trivalent or of intermediate valence can come out too nearly divalent, with a shift that is several mm/s too low.", "Where the asymmetry is near 1, the signs and Vzz's axis say little.", "The remaining notes are on the crystal's structure and ground state.", "r²SCAN puts Eu's filled 4f levels too high, which narrows the gap of a compound of divalent Eu or closes it, and its volume can be 5% too small.", "r²SCAN can choose the wrong magnetic order in a metal."], "values": {"sites": {"Eu1": {"isomer_shift_mm_per_s": -7.6, "quadrupole_coupling_mm_per_s": 16.69, "Vzz_1e21_V_per_m2": 13.3, "asymmetry": 0.81, "Vzz_axis": "along a"}, "Eu2": {"isomer_shift_mm_per_s": -8.1, "quadrupole_coupling_mm_per_s": 11.5, "Vzz_1e21_V_per_m2": 9.15, "asymmetry": 0.98}}, "mean_isomer_shift_mm_per_s": -7.9}, "structure": {"cell": {"a": 7.105, "b": 4.103, "c": 10.828}, "sites": [["Eu", "2a", 0, 0, 0], ["Eu", "2b", 0.5, 0, 0.1077], ["Ni", "2a", 0, 0, 0.2696], ["Pd", "2b", 0.5, 0, 0.8339], ["Ga", "4c", 0.1822, 0, 0.7172], ["Ga", "4c", 0.292, 0, 0.3844]], "relaxed_in": "r²SCAN", "starting_structure": "a calculated one from the Open Quantum Materials Database"}, "ground_state": {"method": "r²SCAN", "program": "dft", "energy_above_hull_meV_per_atom": 34, "magnetic_order": "ferromagnetic"}, "notes_on_the_results": {"notes": ["At Eu2 the asymmetry is so near 1 that the quadrupole coupling and Vzz have no sign.", "No hyperfine field is given, since in our tests at Eu and Gd its contact part was 3 to 8 times the whole measured field."]}, "run_times": {"this_property": ["r²SCAN single point with electric field gradients, 2 runs (8 atoms, spin-polarised): 3.8 min (1,344 k-points) and 5.2 min (2,700 k-points) on 16 vCPUs (Intel Xeon)."]}}